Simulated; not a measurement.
{"formula": "CoNiCu2", "space_group": "R3m", "property": "electric field gradients and quadrupole couplings", "method": {"name": "r²SCAN", "program": "our DFT code", "known_error": "In our tests on 74 crystals, none a known magnet or with a U, 83 quadrupole couplings lay typically 10% from the measured ones, but small ones can be far off, and in four salts with nearly degenerate d orbitals Fe's Mössbauer splittings were mostly 1.6 to 3 times too large."}, "notes": ["The gradients are for atoms at rest. Vzz is the tensor's principal value of largest size. A coupling is the size of eQVzz/h, for the isotope's tabulated quadrupole moment Q (Stone, IAEA, INDC(NDS)-0833, 2021). A site's number counts its element's sites in the structure's order.", "The gradient at Ni is less sure than the known error says. In our repeats of gradients over 0.3 × 10²¹ V/m² that passed our other checks, our DFT code's and VASP's sizes differed by over a quarter at 17 of 48 sites of Ni and 12 of 44 of Ir, against 4% of all others.", "The gradients are those of the magnetic state, whose order, uneven filling of the orbitals or slight distortion can give a site a gradient or an asymmetry that the structure's symmetry forbids. Where it makes a site's atoms differ, the largest is given. An NQR line leaves out the hyperfine field of that order, which would split it.", "The remaining notes are on the crystal's structure and ground state.", "r²SCAN puts the magnetic metals Cr, Fe and Co too low in energy beside many of their compounds, so one that has been made can seem unstable, most of all where that element is among its competing phases.", "r²SCAN can give a metal moments that are too large, or that the real one lacks, and can choose the wrong order."], "caution": "Some of these results are doubtful; see the notes after them.", "structure": {"cell": {"a": 2.486, "c": 24.808}, "sites": [["Co", "3a", 0, 0, 0], ["Ni", "3a", 0, 0, 0.2528], ["Cu", "3a", 0, 0, 0.5027], ["Cu", "3a", 0, 0, 0.7517]], "relaxed_in": "r²SCAN", "starting_structure": "a calculated one from the Alexandria database"}, "values": {"sites": {"Co": {"Vzz_1e21_V_per_m2": 2.08, "asymmetry": 0.0, "isotope": "59Co", "quadrupole_coupling_size_MHz": 21.1, "highest_NQR_line_MHz": 4.52}, "Ni": {"Vzz_1e21_V_per_m2": -0.11, "asymmetry": 0.0, "isotope": "61Ni", "quadrupole_coupling_size_MHz": 0.42, "highest_NQR_line_MHz": 0.21}, "Cu1": {"Vzz_1e21_V_per_m2": -0.04}, "Cu2": {"Vzz_1e21_V_per_m2": 0.14, "asymmetry": 0.0, "Vzz_axis": "along c", "isotope": "63Cu", "quadrupole_coupling_size_MHz": 0.733, "highest_NQR_line_MHz": 0.367}}}, "ground_state": {"method": "r²SCAN", "program": "our DFT code", "energy_above_hull_meV_per_atom": 64, "magnetic_order": "ferromagnetic", "kind_of_order_is_decided_in_this_method": false}, "notes_on_the_results": {"notes": ["At Cu1, a coarser mesh of k-points changes the gradient by 67%.", "At Cu2, a coarser mesh of k-points changes the gradient by 26%.", "By Löwdin's projections, Cu1's d orbitals hold 9.79 electrons, and dxy + dx²−y² − (dxz + dyz)/2 − dz² is 0.00, with z along the axis of Vzz; Cu2's d orbitals hold 9.79 electrons, and dxy + dx²−y² − (dxz + dyz)/2 − dz² is +0.01, with z along the axis of Vzz. These counts move charge from anions to cations, so they compare only between sites with like neighbours, and to about 0.03 electron. A positive imbalance makes Vzz more positive, but uneven p orbitals, which aren't counted, often outweigh it.", "At Co and Ni, a coarser mesh of k-points may change the gradient by up to a quarter, or by 0.04 × 10²¹ V/m² where it is small.", "At Cu1 the asymmetry comes out as 0.00, with Vzz along c, and 63Cu's coupling and highest NQR line as 0.202 and 0.101 MHz. Only Vzz is given as a value, and it shows only that the gradient is near zero, since in a metal so small a one may be mostly the k-mesh's noise.", "The remaining notes are on the crystal's structure and ground state.", "The magnetic order is undecided, since the lowest states are too close to rank with confidence."]}, "run_times": {"this_property": ["Our DFT code, r²SCAN single point with electric field gradients, 2 runs (4 atoms, spin-polarised): 96 s (11,664 k-points) and 4.1 min (27,648 k-points) on 16 vCPUs (AMD EPYC).", "Our DFT code, r²SCAN single point (4 atoms, 5,400 k-points, spin-polarised): 54 s on 16 vCPUs (AMD EPYC).", "Together these used 1.8 vCPU-hours."]}}